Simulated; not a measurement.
{"formula": "Ti4CrIn3", "space_group": "P4/mmm", "property": "Bader charges", "method": {"name": "r²SCAN, with Bader's analysis of the density", "program": "our DFT code", "known_error": "In our tests on over 100 crystals, our DFT code's and VASP's mean charges of an element differed by 0.01 e in the median, and by about 0.3 e at most, in perchlorates, where our DFT code's match a calculation with all the electrons."}, "notes": ["A Bader charge is not an oxidation state: in a salt it's usually smaller, and in an alloy it also counts how the atoms share the space.", "Our own script averages the atoms' charges, and gives any maximum of the density on a bond between two like atoms of a non-metal or metalloid to those atoms.", "Electrons between the atoms, as in an electride, count as an atom's unless the density has a maximum there.", "The remaining notes are on the crystal's structure and ground state.", "r²SCAN puts the magnetic metals Cr, Fe and Co too low in energy beside many of their compounds, so one that has been made can seem unstable, most of all where that element is among its competing phases.", "r²SCAN can give a metal moments that are too large, or that the real one lacks, and can choose the wrong order."], "caution": "The crystal's structure or ground state is in some doubt; see the notes after the results.", "structure": {"cell": {"a": 3.11, "c": 14.703}, "sites": [["Ti", "2g", 0, 0, 0.0927], ["Ti", "2g", 0, 0, 0.3623], ["Cr", "1c", 0.5, 0.5, 0], ["In", "1d", 0.5, 0.5, 0.5], ["In", "2h", 0.5, 0.5, 0.2291]], "relaxed_in": "r²SCAN", "starting_structure": "a calculated one from the Alexandria database"}, "values": {"mean_charges_e": {"Ti": 0.89, "Cr": -0.99, "In": -0.86}, "mean_basin_volumes_Å3": {"Ti": 13.0, "Cr": 17.1, "In": 24.4}}, "ground_state": {"method": "r²SCAN", "program": "our DFT code", "energy_above_hull_meV_per_atom": 41, "magnetic_order": "ferrimagnetic", "kind_of_order_is_decided_in_this_method": false}, "notes_on_the_results": {"notes": ["The remaining notes are on the crystal's structure and ground state.", "The magnetic order is undecided, since the lowest states are too close to rank with confidence."]}, "run_times": {"this_property": ["Our DFT code, r²SCAN single point with Bader charges (8 atoms, 676 k-points, spin-polarised): 2.2 min on 4 vCPUs (AMD EPYC)."]}}